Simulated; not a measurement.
{"formula": "C6H8MnO4S2", "space_group": "P2_12_12", "property": "dielectric response", "method": {"name": "r²SCAN+rVV10 finite displacements for the vibrations and the Born charges, by forces and Berry phases, and HSE06 perturbation theory for the electronic permittivity, at 0 K, in its magnetic order", "program": "dft", "known_error": "In our tests of this method on magnetic insulators in which HSE06 gave a value, most of them with a U, the electronic permittivity was typically 5% from the measured one (12 crystals, whose mean errors reached 10%), and the static one typically 7% (15, many measured at room temperature, whose mean errors reached 21%), but no tested crystal was molecular or hydrogen-bonded or was made of layers or chains."}, "notes": ["Perturbation theory here doesn't take r²SCAN with spin, so the electronic permittivity is HSE06's, on the same structure.", "Harmonic stretches of bonds to H lie several per cent above the real ones.", "Any group that turns in the real crystal, and would add to the static permittivity, is held here in one orientation.", "The indices and the reflectance, at normal incidence, hold well below the gap and above the vibrations, and the polarisability is by Clausius and Mossotti's relation. A single permittivity is a mean over directions, and the single index and the reflectance follow from the mean electronic permittivity. The principal indices are listed lowest first, and the birefringence is their spread.", "Tensors have x along a and y in the plane of a and b, and a Born tensor is that of the atom at its site's listed position, with a row for each direction of the field. An element's sites are numbered in the structure's order.", "The listed frequencies are harmonic, at Γ and transverse, with each degenerate set given once. Stability away from Γ wasn't calculated.", "The static permittivity is for a cell that keeps its shape, so it leaves out any part from a piezoelectric strain.", "The remaining notes are on the crystal's structure and ground state.", "Without a U, the gap in r²SCAN+rVV10 of a compound with moments on an open d shell can be several times too narrow.", "r²SCAN+rVV10 can choose the wrong magnetic order, or give one to a crystal that really has none."], "values": {"static_permittivity": 4.43, "electronic_permittivity": 2.92, "ionic_permittivity": 1.51, "refractive_index": 1.71, "principal_refractive_indices": [1.671, 1.674, 1.778], "birefringence": 0.107, "reflectance_below_the_gap": 0.068, "electronic_polarisability_Å3_per_formula_unit": 19.4, "static_permittivity_tensor": [[4.17, 0, 0], [0, 5.26, 0], [0, 0, 3.85]], "electronic_permittivity_tensor": [[2.79, 0, 0], [0, 3.16, 0], [0, 0, 2.8]], "born_charges_e": [{"site": "Mn", "mean": 2.36, "tensor": [[2.02, -0.1, 0], [-0.12, 2.83, 0], [0, 0, 2.22]]}, {"site": "H1", "mean": 0.03, "tensor": [[0.04, -0.09, 0.02], [-0.12, 0.06, 0.02], [-0.03, 0.08, 0]]}, {"site": "H2", "mean": 0.18, "tensor": [[0.07, -0.11, -0.02], [-0.16, 0.27, 0.02], [-0.08, 0, 0.19]]}, {"site": "H3", "mean": 0.07, "tensor": [[0.04, 0.06, 0.06], [0.12, 0.03, -0.07], [0.05, -0.04, 0.14]]}, {"site": "H4", "mean": 0.04, "tensor": [[0.07, -0.1, 0.02], [-0.01, -0.08, -0.06], [0.04, -0.05, 0.12]]}, {"site": "C1", "mean": -0.05, "tensor": [[-0.14, 0.41, -0.16], [0.25, 0.18, 0.03], [-0.17, 0.1, -0.19]]}, {"site": "C2", "mean": 0.05, "tensor": [[0.01, -0.13, -0.21], [-0.13, 0.13, 0.31], [-0.12, 0.3, 0.01]]}, {"site": "C3", "mean": 1.71, "tensor": [[1.41, 0.78, -0.46], [0.67, 2.6, 0.71], [-0.65, 0.47, 1.12]]}, {"site": "O1", "mean": -1.39, "tensor": [[-0.93, -0.4, 0.1], [-0.04, -2.1, -0.76], [0.31, -0.29, -1.15]]}, {"site": "O2", "mean": -1.67, "tensor": [[-1.45, 0.86, 0.41], [1.11, -2.34, -0.19], [0.33, -0.11, -1.21]]}, {"site": "S", "mean": -0.15, "tensor": [[-0.14, 0.08, -0.22], [0.13, -0.17, 0.14], [-0.36, 0.11, -0.14]]}], "infrared_active_frequencies_cm-1": [73, 73, 83, 89, 107, 116, 122, 126, 128, 142, 149, 157, 158, 167, 168, 182, 194, 220, 221, 235, 239, 247, 253, 307, 310, 313, 313, 328, 347, 451, 456, 485, 487, 496, 562, 566, 566, 646, 674, 676, 682, 684, 691, 784, 785, 792, 835, 843, 874, 902, 909, 929, 932, 934, 942, 1049, 1144, 1149, 1193, 1194, 1207, 1232, 1249, 1257, 1264, 1308, 1316, 1320, 1393, 1395, 1401, 1412, 1413, 1416, 1450, 1450, 1452, 1582, 1589, 1651, 3021, 3023, 3025, 3028, 3031, 3032, 3076, 3085, 3086, 3090, 3091, 3092], "permittivity_that_each_adds": [0.1, 0.05, 0.11, 0.02, 0.03, 0.01, 0.0, 0.1, 0.0, 0.0, 0.02, 0.07, 0.02, 0.12, 0.01, 0.0, 0.02, 0.14, 0.08, 0.11, 0.02, 0.0, 0.05, 0.04, 0.01, 0.01, 0.09, 0.01, 0.0, 0.01, 0.0, 0.01, 0.02, 0.01, 0.01, 0.0, 0.0, 0.0, 0.0, 0.01, 0.01, 0.0, 0.0, 0.01, 0.01, 0.0, 0.0, 0.0, 0.0, 0.0, 0.0, 0.0, 0.0, 0.0, 0.0, 0.0, 0.0, 0.0, 0.0, 0.0, 0.0, 0.0, 0.0, 0.0, 0.0, 0.0, 0.0, 0.0, 0.02, 0.02, 0.0, 0.01, 0.01, 0.0, 0.0, 0.0, 0.0, 0.07, 0.0, 0.0, 0.0, 0.0, 0.0, 0.0, 0.0, 0.0, 0.0, 0.0, 0.0, 0.0, 0.0, 0.0], "other_optical_frequencies_cm-1": [85, 93, 141, 156, 176, 199, 221, 247, 313, 344, 487, 563, 644, 679, 786, 876, 930, 941, 1047, 1196, 1230, 1256, 1307, 1400, 1405, 1460, 1591, 3023, 3029, 3077, 3090], "highest_polar_longitudinal_frequency_cm-1": 3093}, "structure": {"cell": {"a": 5.537, "b": 9.276, "c": 8.091}, "sites": [["Mn", "2a", 0, 0, 0.0146], ["H", "4c", 0.0141, 0.2916, 0.4046], ["H", "4c", 0.162, 0.6214, 0.2539], ["H", "4c", 0.1774, 0.9315, 0.5487], ["H", "4c", 0.2422, 0.0815, 0.4236], ["C", "4c", 0.0528, 0.7171, 0.2777], ["C", "4c", 0.1338, 0.9832, 0.431], ["C", "4c", 0.16, 0.2887, 0.1579], ["O", "4c", 0.2061, 0.1866, 0.0619], ["O", "4c", 0.2205, 0.9046, 0.834], ["S", "4c", 0.2464, 0.8731, 0.2623]], "relaxed_in": "r²SCAN+rVV10", "starting_structure": "a measured one from the Crystallography Open Database"}, "ground_state": {"method": "r²SCAN+rVV10", "program": "dft", "energy_above_hull_meV_per_atom": 157, "magnetic_order": "antiferromagnetic"}, "notes_on_the_results": {"notes": ["Light that passes straight through the layers has indices of 1.671 and 1.778, which differ by 0.107.", "For a field straight across the layers the static permittivity is 3.85. Of the 1.51 that the ions add to the mean permittivity, 0.14 comes from the vibration at 220 cm⁻¹ (kinetic energy 42% Mn, 26% S, 14% C and 13% O). The lowest vibration that adds 0.1 or more is at 73 cm⁻¹ (38% C, 29% S, 16% O and 13% H), and adds 0.10. The polar vibrations' mean frequency, weighted by what each adds and taken over inverse squares, is 140 cm⁻¹.", "The lowest optical vibration's kinetic energy is 38% C, 29% S, 16% O and 13% H, and the highest one's 91% H.", "For comparison, the crystal was relaxed again and calculated wholly in PBEsol, with a U of 3.9 eV on Mn, without dispersion forces. Its volume there is 8.5% larger. Its gap on the k-mesh is then 3.76 eV. That gives a mean electronic permittivity of 2.95 and a static one of 4.46, with the lowest vibration at 60 cm⁻¹. That relaxation, and any run in PBEsol with phonons or Berry phases, count in this record's times, but not in its values.", "The remaining notes are on the crystal's structure and ground state.", "Its volume ends 5% smaller than in the measured structure from which it began. The calculation leaves out thermal and zero-point expansion."]}, "run_times": {"this_property": ["r²SCAN+rVV10 finite-difference Γ-point phonons with their ground state (42 atoms, 24 k-points, spin-polarised): 17 min on 16 vCPUs (AMD EPYC).", "r²SCAN+rVV10 single point with Berry-phase polarisation, 64 runs (42 atoms, 36 k-points, spin-polarised): 13 to 25 s each on 16 vCPUs, summing to 19 min.", "HSE06 single point (42 atoms, 8 k-points, spin-polarised): 42 s on 16 vCPUs (AMD EPYC).", "HSE06 DFPT permittivity and Born charges with their ground state (42 atoms, 8 k-points, further k-points of its own for the field's response, spin-polarised): 4.0 min on 32 vCPUs (AMD EPYC).", "PBEsol+U single point (42 atoms, 24 k-points, spin-polarised): 27 s on 4 vCPUs (AMD EPYC).", "PBEsol+U relaxation, 3 runs (42 atoms, spin-polarised): from 14 s (24 k-points, 2 steps) to 29 s (24 k-points, 11 steps) on 16 vCPUs (AMD EPYC), summing to 70 s.", "PBEsol+U single point with band energies, 3 runs (42 atoms, 90 k-points, spin-polarised): from 23 s (bands at 20 k-points) to 42 s (bands at 75 k-points) on 16 vCPUs (AMD EPYC), summing to 99 s.", "PBEsol+U DFPT Γ-point phonons, permittivity and Born charges with their ground state (42 atoms, 24 k-points, further k-points of its own for the field's response, spin-polarised): 3.5 min on 16 vCPUs (AMD EPYC).", "Together these used 14 vCPU-hours."]}}